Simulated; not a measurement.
{"formula": "ReBr3", "space_group": "R-3m", "property": "orbital make-up of the electronic states", "method": {"name": "r²SCAN+rVV10, with Löwdin's projections of the states", "program": "our DFT code", "known_error": "In our tests on 61 crystals, our DFT code and VASP agreed within 0.05 eV on a centre and 1 point on a share nine times in ten, but another choice of orbitals often changes a share by 10 to 60% of itself, and typically moves a centre by 0.1 eV, or by 0.3 for an early metal's d and 0.7 for a metal's p."}, "notes": ["Our DFT code projects the states on free atoms' orbitals, made orthogonal by Löwdin's method, and our own script averages over energy, so counts and shares are approximate.", "A shell's centre is the mean energy of the middle 80% of its filled states, over all its element's atoms, and its marks are the means around their 10% and 90% points. Its count includes its share of the bonds, so a formally empty shell has one too.", "Energies are from the valence-band top, and states are counted down to −12 eV, or −17 for Br 4p. A shell may have gaps between its marks, so its centre is a mean and needn't be a level. Weight in a distant band can pull a mark far out, and the centre too.", "The shares of the highest filled and the lowest empty state are means over any states that are degenerate with them. Those within 0.3 eV can differ, since a flatter band nearby can outweigh that state.", "The rest of the states lies in shells that aren't named, such as most elements' outer s, or in no orbital, as between the atoms. Most metals' empty p shells aren't projected on, so their neighbours' counts and shares take in part of that weight.", "These states are calculated without spin–orbit coupling, which would split Br 4p and Re 5d."], "caution": "The crystal's structure or ground state is in some doubt; see the notes after the results.", "structure": {"cell": {"a": 10.658, "c": 21.831}, "sites": [["Re", "18h", 0.076, 0.924, 0.2756], ["Br", "18h", 0.1068, 0.8932, 0.1682], ["Br", "18h", 0.1062, 0.8938, 0.3885], ["Br", "18h", 0.1594, 0.8406, 0.7221]], "relaxed_in": "r²SCAN+rVV10", "starting_structure": "a calculated one from the Materials Cloud three-dimensional crystals database, as copied in the data set Massive Atomic Diversity"}, "values": {"filled_shells": {"Re 5d": {"electrons_per_atom": 5.4, "centre_eV": -3.4, "lower_mark_eV": -5.4, "upper_mark_eV": -0.7}, "Br 4p": {"electrons_per_atom": 5.2, "centre_eV": -2.94, "lower_mark_eV": -5.3, "upper_mark_eV": -1.1}}, "shares_within_0.3_eV_of_the_valence_band_top_percent": {"Br 4p": 51, "Re 5d": 48, "the rest": 1}, "shares_within_0.3_eV_of_the_conduction_band_bottom_percent": {"Re 5d": 73, "Br 4p": 26, "the rest": 1}, "shares_of_the_highest_filled_state_percent": {"Br 4p": 52, "Re 5d": 47, "the rest": 1}, "shares_of_the_lowest_empty_state_percent": {"Re 5d": 76, "Br 4p": 23, "the rest": 1}}, "ground_state": {"method": "r²SCAN+rVV10", "program": "our DFT code", "energy_above_hull_meV_per_atom": 0, "magnetic_order": "none"}, "notes_on_the_results": {"notes": ["The remaining notes are on the crystal's structure and ground state.", "An estimate puts this formula's other structure higher. It rests on a stored DFT result in VASP's r²SCAN+rVV10, shifted by a fit to the scale of our DFT code's r²SCAN+rVV10. Only the shift depends on a structure that a learned potential relaxed.", "At its size, the gap in r²SCAN+rVV10 is typically 20 to 40% too narrow, by our tests, and can be under half the real one."]}, "run_times": {"this_property": ["Our DFT code, r²SCAN+rVV10 single point with density of states (24 atoms, 3×3×3 k-mesh, 7×7×7 k-mesh for the density of states): 46 s on 16 vCPUs (AMD EPYC)."]}}